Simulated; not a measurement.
{"formula": "CoNi", "space_group": "R-3m", "property": "electric field gradients and quadrupole couplings", "method": {"name": "r²SCAN", "program": "our DFT code", "known_error": "In our tests on 74 crystals, none a known magnet or with a U, 83 quadrupole couplings lay typically 10% from the measured ones, but small ones can be far off, and in four salts with nearly degenerate d orbitals Fe's Mössbauer splittings were mostly 1.6 to 3 times too large."}, "notes": ["The gradients are for atoms at rest. Vzz is the tensor's principal value of largest size. A coupling is the size of eQVzz/h, for the isotope's tabulated quadrupole moment Q (Stone, IAEA, INDC(NDS)-0833, 2021).", "The gradient at Ni is less sure than the known error says. In our repeats of gradients over 0.3 × 10²¹ V/m² that passed our other checks, our DFT code's and VASP's sizes differed by over a quarter at 17 of 48 sites of Ni and 12 of 44 of Ir, against 4% of all others.", "The gradients are those of the magnetic state, whose order, uneven filling of the orbitals or slight distortion can give a site a gradient or an asymmetry that the structure's symmetry forbids. Where it makes a site's atoms differ, the largest is given. An NQR line leaves out the hyperfine field of that order, which would split it.", "The remaining notes are on the crystal's structure and ground state.", "r²SCAN puts the magnetic metals Cr, Fe and Co too low in energy beside many of their compounds, so one that has been made can seem unstable, most of all where that element is among its competing phases.", "r²SCAN can give a metal moments that are too large, or that the real one lacks, and can choose the wrong order."], "caution": "Some of these results are doubtful; see the notes after them.", "structure": {"cell": {"a": 2.452, "c": 12.21}, "sites": [["Co", "3a", 0, 0, 0], ["Ni", "3b", 0, 0, 0.5]], "relaxed_in": "r²SCAN", "starting_structure": "a calculated one from the Materials Project"}, "values": {"sites": {"Co": {"Vzz_1e21_V_per_m2": 2.94, "asymmetry": 0.0, "Vzz_axis": "along c", "isotope": "59Co", "quadrupole_coupling_size_MHz": 29.9, "highest_NQR_line_MHz": 6.41}, "Ni": {"Vzz_1e21_V_per_m2": -0.06, "asymmetry": 0.0, "isotope": "61Ni", "quadrupole_coupling_size_MHz": 0.245, "highest_NQR_line_MHz": 0.122}}}, "ground_state": {"method": "r²SCAN", "program": "our DFT code", "energy_above_hull_meV_per_atom": 40, "magnetic_order": "ferromagnetic"}, "notes_on_the_results": {"notes": ["By Löwdin's projections, Co's d orbitals hold 7.75 electrons, and dxy + dx²−y² − (dxz + dyz)/2 − dz² is +0.09, with z along the axis of Vzz. These counts move charge from anions to cations, so they compare only between sites with like neighbours, and to about 0.03 electron. A positive imbalance makes Vzz more positive, but uneven p orbitals, which aren't counted, often outweigh it.", "At Ni, a coarser mesh of k-points may change the gradient by up to a quarter, or by 0.04 × 10²¹ V/m² where it is small.", "The remaining notes are on the crystal's structure and ground state.", "The crystal lies 40 meV per atom above another structure of this formula, one from our own calculations in space group Pmma."]}, "run_times": {"this_property": ["Our DFT code, r²SCAN single point with electric field gradients (2 atoms, 48,668 k-points, spin-polarised): 42 s on 16 vCPUs (AMD EPYC).", "Our DFT code, r²SCAN single point with electric field gradients (2 atoms, 19,652 k-points, spin-polarised): 1.7 min on 4 vCPUs (Intel Xeon).", "Our DFT code, r²SCAN single point (2 atoms, 10,976 k-points, spin-polarised): 68 s on 4 vCPUs (Intel Xeon).", "Together these used 22 vCPU-minutes."]}}